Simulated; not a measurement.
{"formula": "SrZnNi2F8", "space_group": "Cmmm", "property": "Bader charges", "method": {"name": "r²SCAN+U (U = 2.4 eV on Ni), with Bader's analysis of the density", "program": "our DFT code", "known_error": "In our tests on over 100 crystals, our DFT code's and VASP's mean charges of an element differed by 0.01 e in the median, and by about 0.3 e at most, in perchlorates, where our DFT code's match a calculation with all the electrons."}, "notes": ["A Bader charge is not an oxidation state: in a salt it's usually smaller, and in an alloy it also counts how the atoms share the space.", "Our own script averages the atoms' charges, and gives any maximum of the density on a bond between two like atoms of a non-metal or metalloid to those atoms.", "The remaining notes are on the crystal's structure and ground state.", "In our tests on five chlorides and bromides, the gap in r²SCAN with a U was up to 1.5 eV too narrow. We have tested no fluoride, whose gap may be several eV too narrow.", "r²SCAN+U can choose the wrong magnetic order, or give one to a crystal that really has none."], "structure": {"cell": {"a": 6.806, "b": 7.045, "c": 6.538}, "sites": [["Sr", "2a", 0, 0, 0], ["Zn", "2d", 0, 0, 0.5], ["Ni", "4l", 0, 0.5, 0.2647], ["F", "4i", 0, 0.332, 0], ["F", "4j", 0, 0.3057, 0.5], ["F", "8o", 0.21, 0, 0.2851]], "relaxed_in": "r²SCAN+U (U = 2.4 eV on Ni)", "starting_structure": "a calculated one from the Alexandria database"}, "values": {"mean_charges_e": {"Sr": 1.72, "Zn": 1.53, "Ni": 1.51, "F": -0.78}, "mean_basin_volumes_Å3": {"Sr": 16.1, "Zn": 8.7, "Ni": 9.5, "F": 14.1}}, "ground_state": {"method": "r²SCAN+U", "program": "our DFT code", "energy_above_hull_meV_per_atom": 87, "magnetic_order": "antiferromagnetic"}, "run_times": {"this_property": ["Our DFT code, r²SCAN+U single point with Bader charges (24 atoms, 128 k-points, spin-polarised): 38 s on 16 vCPUs (AMD EPYC)."]}}